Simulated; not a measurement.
{"property": "binding of a point defect to a dislocation", "host": "ZnTe", "host_structure": "zinc-blende", "dislocation": "30° Shockley partial", "burgers_vector": "1/6⟨112⟩, 2.50 Å long", "line": "⟨110⟩", "glide_plane": "{111}", "core": "Te core", "form": "a bonding that the learned potential proposed", "defect": "Li in place of Zn", "series": ["Substitutes for Zn, and its vacancy, at the 30° Shockley partial (Te core) in ZnTe, by defect", "Li in place of Zn at the dislocations of ZnTe, by dislocation"], "definition": "The defect's energy in the perfect crystal less that at its best place found at the core, each over the same cell without it, so that a positive value means attraction. The defect is defined by the atoms added and removed, and may take any shape. The main value has the Fermi level at the middle of each method's own gap, and on each side the charge that HSE06 makes stable there, among those found. The cores' own bands keep their filling.", "cell": "A periodic cell of 576 atoms, 17.3 Å long along the line, has two straight dislocations of opposite sign, joined by a ribbon of intrinsic stacking fault. Each lies 21 Å from the nearest other, and the cell was strained to cancel its mean stress, except along the line. The two cores are chemically unlike, and can carry opposite charges, which shifts each one's electrostatic potential. One dislocation takes the defect.", "method": "Plane-wave PAW DFT in our DFT code, at 0 K, with no vibrations or spin–orbit coupling. Every run has a cutoff of 330 eV (the middle of its fade, and below the program's default for many elements), with our DFT code's larger frozen core for Te, and Gaussian smearing of 0.01 eV. r²SCAN relaxed the structures, at its own lattice. The values in HSE06 and a dielectric-dependent r²SCAN hybrid (12.7% exact exchange, which is 1/ε∞ in r²SCAN) are single points on those. Each supercell's energy follows our DFT code's search for lower electronic states, magnetic ones included. The reference is a perfect supercell of 576 atoms with the same length along the line. Forces are under 0.02 eV/Å, at the k-point (¼, ¼, ¼). Charged cells have Kumagai and Oba's correction, with r²SCAN's static permittivity (a mean of 10.5), and the two cells are aligned by the potential at the atoms farthest from the cores. A charge counts only where our own test finds its carriers bound to the defect, and not spread through the cell or along a core. A carrier that only a hybrid's own relaxation would trap is missed.", "search": "At the core the learned potential PET-MAD made 62 relaxations, from unlike sites and from random leaps. At each charge of the main search another learned potential relaxed 42 starts. DFT relaxed 31 structures: the lowest of those and some sites picked for their strain or bonding, and at other charges its own lowest and some with a bond opened, and some for their likeness to the crystal's best. The perfect crystal was searched likewise, with 4 in DFT.", "known_errors": "This kind of calculation missed its small check against measurements. In Si, r²SCAN binds neutral O 44% and neutral B 90% more strongly than measured, and neutral Au 53% more weakly, though measurements average over sites. A weaker check of sites, mostly against images of nitride alloys, passed with 9 of 10: in eight cases in GaN, AlN and diamond (four from one experiment) r²SCAN puts the solute on the observed side of the core, as its size alone would, and in GaN it picks the dislocation that gathers more Al, but not the one that gathers more Mg. Binding energies in other hosts, and the charge levels, are unchecked. In 15 repeats, a cell with 1.8 times the atoms changed r²SCAN's binding by 0.025 eV (3%) on average, and by up to 0.08 eV (20%) for a charged dopant in GaAs. In 5, a longer line changed it by 0.016 eV (1%) on average. In 29 random cases, two searches from different seeds, one twice as wide and neither with exchanges of atoms, gave main values within 0.05 eV in 25. For a vacancy and an interstitial in SiC they differed by 0.6 and 0.7 eV (19 and 66%). In 6 cases the energy at some charge differed by over 0.1 eV, so the other charges and the levels are less sure. On 67 bindings in 14 semiconductors, r²SCAN in VASP differed by 0.024 eV (2%) on average, and at most by 0.18 eV (43%), for Cu in InP. That leaves out five in which VASP ended in another spin state, and those in which it gave no value. In 58 tests of r²SCAN, PBEsol and RPBE on small cells, these settings gave forces within 0.5% of those at 600 eV with the default cores.", "doubts": ["A charged defect's binding here includes the electrostatic potential of a charged line, which depends on the distance to the other core, and in a real crystal on its screening.", "Some of these results are doubtful; see the notes after them."], "charge": {"at_the_core": -1, "in_the_perfect_crystal": -1}, "binding_energy_eV": {"r²SCAN": 0.0, "HSE06": -0.05, "dielectric-dependent r²SCAN hybrid": -0.01}, "agreement": "At least one is within 0.03 eV of zero, so the sign is unsure. They span 0.05 eV, or 250% of their mean size.", "by_charge": {"+3": {"r²SCAN at the core": "4 Te at 2.65–2.71 Å, 0.0 μB, but not stable while the clean core is neutral, so the core itself may hold these carriers", "r²SCAN in the perfect crystal": "not calculated"}, "+2": {"r²SCAN at the core": "4 Te at 2.71–2.85 Å, 1.0 μB, but not stable while the clean core is neutral, so the core itself may hold these carriers", "r²SCAN in the perfect crystal": "not calculated"}, "+1": {"r²SCAN at the core": "4 Te at 2.71–2.85 Å, 0.0 μB", "r²SCAN in the perfect crystal": "leaves holes in a band"}, "0": {"r²SCAN at the core": "4 Te at 2.67–2.73 Å, 1.0 μB", "r²SCAN in the perfect crystal": "leaves holes in a band"}, "−1": {"r²SCAN at the core": "4 Te at 2.70–2.78 Å, 0.0 μB", "r²SCAN in the perfect crystal": "4 Te at 2.68 Å, 0.0 μB", "binding_eV": {"r²SCAN": 0.0, "HSE06": -0.05}}}, "charge_levels": {"about": "Transitions between the charges that count, in eV above the perfect crystal's valence edge, so with no shallow, hydrogen-like ones. HSE06 has only the charges that r²SCAN makes stable, or nearly so, in or near its gap, at the core or in the crystal. The core's are given only within the window in which the clean core stays neutral, as judged by the clean array's bands and by opening or forming a bond to trap two carriers, with like trials of one. Here it's narrowed by a deeper trap, which separate runs found by relaxing a guest's charged form without the guest.", "r²SCAN": {"crystal's_gap": 1.8, "in_the_perfect_crystal": "none found", "window": [0.48, 1.64], "at_the_core": {"+1/−1": 0.74}, "binding_eV_with_the_Fermi_level_at_the_window's_ends": [0.52, 0.0]}, "HSE06": {"crystal's_gap": 2.24, "in_the_perfect_crystal": "none found", "window": [0.8, 2.08], "at_the_core": {"+1/−1": 1.09}, "binding_eV_with_the_Fermi_level_at_the_window's_ends": [0.53, -0.05]}}, "by_place": {"about": "r²SCAN's binding at each unlike place that it relaxed, with the charge −1 there and in the perfect crystal.", "columns": ["x from the core's middle (Å)", "y", "the clean site's volume (% over the crystal's)", "nearest atoms", "binding (eV)"], "rows": [[11.7, -10.1, 0.0, "4 Te at 2.67–2.68 Å", 0.01, "between the dislocations"], [2.2, 3.8, 4.3, "4 Te at 2.70–2.78 Å", 0.0], [-1.5, 3.8, 3.4, "4 Te at 2.69–2.79 Å", -0.03], [2.3, 3.9, 1.5, "4 Te at 2.69–2.76 Å", -0.12], [4.0, 0.5, -0.9, "4 Te at 2.65–2.70 Å", -0.32], [0.3, 0.4, -2.0, "4 Te at 2.64–2.82 Å", -0.45], [-0.8, 0.4, -2.2, "4 Te at 2.64–2.80 Å", -0.45]]}, "structures_in_r²SCAN": {"about": "Of the main states. Atoms are given in Å from the guest, with z along the line, and at the core y normal to {111}. The crystal's nearest neighbours are 2.65 Å apart. A Löwdin charge depends on its basis, and suits only a comparison of the two places.", "clean_core": {"period_ang": 8.65, "in_8.65_ang_of_line": {"rings_of_3_4_5_or_7_atoms": {"4": 1}, "atoms_without_their_four_usual_neighbours": {"Te bonded to 3 Zn": 2}}, "shortest_and_longest_bonds_ang": {"Zn–Te": [2.56, 2.75]}, "least_and_greatest_bond_angle_deg": [84, 134]}, "at_the_core": {"ang_from_the_core's_middle": 4.4, "side": "away from the extra half-plane (stretched)", "clean_site's_Voronoi_volume_percent_over_the_crystal's": 4.3, "clean_site's_neighbours": {"Te": 4}, "electron's_potential_energy_at_the_clean_site_over_the_far_atoms'_eV": 0.18, "nearest_atoms": "4 Te at 2.70–2.78 Å", "ang_off_its_site": 0.11, "host_atoms_that_moved_over_0.3_bonds": 0, "Lowdin_charge_e": 0.58, "moment_added_to_the_cell_muB": 0.0, "charge_correction_eV": 0.06, "atoms": ["Li 0.00 0.00 0.00", "Te 1.42 -0.70 -2.18", "Te -2.61 -0.84 -0.40", "Te 1.49 -0.81 2.19", "Te 0.04 2.77 -0.16", "Zn 1.68 -3.29 -1.84", "Zn -3.76 -0.02 1.78", "Zn 0.13 0.09 4.22", "Zn -1.20 3.66 1.95", "Zn 0.12 0.09 -4.37", "Zn 3.88 0.15 -2.14", "Zn 2.50 3.66 -0.07", "Zn -1.19 3.67 -2.30", "Zn 3.90 0.13 2.24", "Zn -3.77 0.13 -2.52", "Zn 1.68 -3.41 2.55", "Te -0.75 -4.24 -1.81", "Zn -3.12 -3.43 -0.76", "Te -2.38 -0.79 4.04"]}, "in_the_perfect_crystal": {"nearest_atoms": "4 Te at 2.68 Å", "ang_off_its_site": 0.0, "host_atoms_that_moved_over_0.3_bonds": 0, "Lowdin_charge_e": 0.57, "moment_added_to_the_cell_muB": 0.0, "charge_correction_eV": 0.06, "atoms": ["Li 0.00 0.00 0.00", "Te 1.27 -0.90 -2.18", "Te 1.27 -0.90 2.18", "Te -2.52 -0.89 0.00", "Te 0.00 2.68 0.00", "Zn 0.04 -0.03 4.31", "Zn 0.04 -0.03 -4.31", "Zn -3.75 -0.03 -2.13", "Zn -3.75 -0.03 2.13", "Zn -1.22 3.54 -2.13", "Zn -1.22 3.54 2.13", "Zn -2.52 -3.50 0.00", "Zn 2.46 3.54 0.00", "Zn 1.27 -3.50 -2.18", "Zn 3.72 -0.03 -2.18", "Zn 3.72 -0.03 2.19", "Zn 1.27 -3.50 2.19"]}}, "notes_on_the_results": {"doubts": ["The defect is hardly bound or is repelled, so the value is only that of the best place tried, 4 Å from the core's middle, and would tend to zero farther out."]}, "run_times": ["r²SCAN relaxation of the host alone in the dipole's cell, with a search for lower electronic states, in our DFT code (576 atoms): 57 s on one H100.", "a search of a defect's sites and shapes, with the learned potential PET-MAD, 2 runs (576 atoms): 199 to 226 s each on 16 vCPUs (AMD EPYC 9755).", "r²SCAN relaxation of the defect in the dipole's cell, with a search for lower electronic states, in our DFT code, 31 runs (576 atoms): 54 to 457 s each on one H100.", "relaxations with a learned potential, and not DFT, 8 runs (576 atoms): 4 to 11 s each on one shared H100.", "r²SCAN relaxation of the host after the guest has left, in the dipole's cell, with a search for lower electronic states, in our DFT code, 8 runs (576 atoms): 68 to 88 s each on one H100.", "HSE06 single point of the defect in the dipole's cell, with a search for lower electronic states, in our DFT code, 4 runs (576 atoms): 136 to 147 s each on one H100.", "HSE06 single point of the host alone in the dipole's cell, with a search for lower electronic states, in our DFT code (576 atoms): 124 s on one H100.", "r²SCAN relaxation of carriers that the clean core traps, in the dipole's cell, with a search for lower electronic states, in our DFT code, 7 runs (576 atoms): 152 to 400 s each on one H100.", "HSE06 single point of carriers that the clean core traps, in the dipole's cell, with a search for lower electronic states, in our DFT code, 2 runs (576 atoms): 153 to 161 s each on one H100.", "dielectric-dependent r²SCAN hybrid single point of the defect in the dipole's cell, with a search for lower electronic states, in our DFT code (576 atoms): 196 s on one H100.", "dielectric-dependent r²SCAN hybrid single point of the host alone in the dipole's cell, with a search for lower electronic states, in our DFT code (576 atoms): 190 s on one H100.", "r²SCAN relaxation of the host alone in the perfect supercell, with a search for lower electronic states, in our DFT code (576 atoms): 49 s on one H100.", "r²SCAN relaxation of the defect in the perfect supercell, with a search for lower electronic states, in our DFT code, 4 runs (576 atoms): 53 to 81 s each on one H100.", "HSE06 single point of the defect in the perfect supercell, with a search for lower electronic states, in our DFT code (576 atoms): 136 s on one H100.", "HSE06 single point of the host alone in the perfect supercell, with a search for lower electronic states, in our DFT code (576 atoms): 127 s on one H100.", "dielectric-dependent r²SCAN hybrid single point of the defect in the perfect supercell, with a search for lower electronic states, in our DFT code (576 atoms): 182 s on one H100.", "dielectric-dependent r²SCAN hybrid single point of the host alone in the perfect supercell, with a search for lower electronic states, in our DFT code (576 atoms): 191 s on one H100."]}